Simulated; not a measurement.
{"formula": "Pb2PaBr8", "space_group": "C2/m", "property": "magnetic ground state among collinear orders", "method": {"name": "r²SCAN+rVV10", "program": "dft", "known_error": "On compounds of Ce, Yb and the actinides in our tests, it told rightly whether a magnet has a net moment or is an antiferromagnet in 29 of 41, and gave moments to 30 of 43 that have no magnetic order. Its competing phases and elements may have used any of our builds. Put on one zero, their energies agreed within 0.13 meV per atom in nine of ten, but about one magnetic run in fifty ended in another state."}, "notes": ["The moments are spins alone, and a site's is that within a sphere whose radius is about 0.4 of its atom's shortest bond.", "The values with spin–orbit coupling rest on a further run, with no atom moved and the spins started along c. All the others leave it out.", "Few compounds of Pa have been made, so a missing competing phase is likelier than usual.", "A partly filled 5f shell has several states in r²SCAN, and a calculation can end in one that is up to 0.1 eV per atom above the lowest, with another gap and another ranking of the magnetic orders.", "The moments on protactinium are the spins alone, without the orbital moment, which opposes the spin and is usually as large or larger. The real moments on protactinium, and their order, may be quite different, or they may vanish.", "r²SCAN puts the filled 5f levels of protactinium too high and the empty ones too low, so the real gap may be much wider than r²SCAN's, as it was by 1.5 to 2 eV in our tests of three dioxides.", "The ground state's two gaps alone don't show whether spin–orbit coupling has inverted the bands.", "With spin–orbit coupling a gap in r²SCAN+rVV10 is usually too narrow, unless the bands are inverted, so it needn't be nearer the real one than the gap without."], "caution": "Some of these results are doubtful; see the notes after them.", "values": {"magnetic_order": "ferromagnetic", "kind_of_order_is_decided_in_this_method": false, "net_moment_μB_per_formula_unit": 1.0, "magnetisation_T": 0.03, "site_moments_μB": {"Pa": 0.97}, "with_spin_orbit": {"sizes_of_spin_moments_μB": {"Pa": 0.89}, "net_spin_moment_μB_per_formula_unit": 0.93}, "without_it_on_the_same_k_points": {"sizes_of_spin_moments_μB": {"Pa": 0.97}, "net_spin_moment_μB_per_formula_unit": 1.0}, "list_of_orders": [{"order": "spins opposed in all of the Pa–Pa pairs at 7.06 Å, half at 7.80 Å and none at 7.95 Å", "energy_meV_per_magnetic_atom": -0.1}, {"order": "spins opposed in all of the Pa–Pa pairs at 7.06 Å, half at 7.80 Å and all at 7.95 Å", "energy_meV_per_magnetic_atom": -0.1}, {"order": "parallel spins", "energy_meV_per_magnetic_atom": 0}, {"order": "spins opposed in none of the Pa–Pa pairs at 7.06 Å, all at 7.80 Å and none at 7.95 Å", "energy_meV_per_magnetic_atom": 0.0}]}, "structure": {"cell": {"a": 13.9, "b": 7.061, "c": 7.946, "beta": 91.11}, "sites": [["Pb", "4i", 0.1384, 0, 0.5282], ["Pa", "2a", 0, 0, 0], ["Br", "4i", 0.1935, 0, 0.9005], ["Br", "4i", 0.3152, 0, 0.3893], ["Br", "8j", 0.0455, 0.2587, 0.2561]], "relaxed_in": "r²SCAN+rVV10", "starting_structure": "a calculated one from the Alexandria database"}, "ground_state": {"method": "r²SCAN+rVV10", "program": "dft", "energy_above_hull_meV_per_atom": 77}, "notes_on_the_results": {"notes": ["By their coarse meshes of k-points, the list's energies can be several meV off.", "The magnetic order is undecided, since the lowest states are too close to rank with confidence. One of them has opposed spins and no net moment, and the values are for another. The spins lie 7.1 Å or more apart and hardly couple, so they would be paramagnetic at all but the lowest temperatures.", "No state is clearly lower than this one, of those found from 11 collinear starts. The list's distances and energies, per Pa, are from rougher runs with fewer k-points, on the structure relaxed from parallel spins. With the full k-points, and relaxed only where that promised a gain, the best other state lies 0.1 meV per Pa lower. That is so slight that parallel spins are shown by convention. The list leaves out further states, from +0.1 up."]}}